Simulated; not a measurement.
{"series": "Guests making the same hops into vacancies of amorphous Ta₇₅Si₂₅: hop 2, between sites of Ta", "what_changes": "the guest", "about": "These values are gathered from the members' own records, and the series may have further members that aren't given here. A pair of members is compared in the methods that have both. The methods disagree on it if two put it in opposite orders, each by more than any stated margin, and it's otherwise too close to tell if one is within that margin. Signs are counted likewise. A percentage is null where the mean size is within the margin. Agreement between methods doesn't show that they're right.", "quantities": [{"quantity": "the energy of putting the guest on that site, against both elements, in eV", "methods_and_checks": ["Plane-wave PAW DFT, on paths that a learned potential proposed, in cells of 100 to 120 atoms that learned potentials quenched. The other methods are single points on them, and PBEsol's and RPBE's are scaled to their own volumes. This sort of host hasn't been checked. In metallic glasses, changes between guests in the main method's mean activation over the host's own atom missed those in measured activation energies of diffusion by 105% of their size. Sites differ, and one guest's barriers in one host scatter by a median 60% of their mean."], "members": [{"member": "Li", "r²SCAN": 1.34, "PBEsol": 1.19, "RPBE": 1.18}, {"member": "Be", "r²SCAN": 1.43, "PBEsol": 1.24, "RPBE": 1.29}, {"member": "B", "note": "With no vacancy beside it, the guest slid 1.3 Å off the site.", "r²SCAN": 2.02, "PBEsol": 1.94, "RPBE": 1.8}, {"member": "Na", "r²SCAN": 3.19, "PBEsol": 3.14, "RPBE": 3.11}, {"member": "Mg", "r²SCAN": 1.46, "PBEsol": 1.38, "RPBE": 1.33}, {"member": "Al", "r²SCAN": 0.76, "PBEsol": 0.68, "RPBE": 0.69}, {"member": "Si", "r²SCAN": 1.27, "PBEsol": 0.91, "RPBE": 1.11}, {"member": "P", "r²SCAN": 1.24, "PBEsol": 0.9, "RPBE": 1.16}, {"member": "K", "r²SCAN": 6.12, "PBEsol": 5.74, "RPBE": 6.04}, {"member": "Ti", "r²SCAN": -0.19, "PBEsol": -0.24, "RPBE": -0.2}, {"member": "Cr"}, {"member": "Mn"}, {"member": "Fe"}, {"member": "Co"}, {"member": "Ni"}, {"member": "Cu", "r²SCAN": 1.16, "PBEsol": 0.95, "RPBE": 1.03}, {"member": "Zn", "r²SCAN": 1.28, "PBEsol": 1.13, "RPBE": 1.19}, {"member": "Ga", "r²SCAN": 1.19, "PBEsol": 1.0, "RPBE": 1.12}, {"member": "Ge", "r²SCAN": 1.69, "PBEsol": 1.32, "RPBE": 1.51}, {"member": "Y", "r²SCAN": 1.74, "PBEsol": 1.47, "RPBE": 1.5}, {"member": "Zr", "r²SCAN": 0.21, "PBEsol": 0.1, "RPBE": 0.12}, {"member": "Nb", "r²SCAN": -0.04, "PBEsol": -0.05, "RPBE": -0.06}, {"member": "Mo", "r²SCAN": 0.12, "PBEsol": 0.08, "RPBE": 0.1}, {"member": "Ru", "r²SCAN": -0.19, "PBEsol": -0.23, "RPBE": -0.22}, {"member": "Rh", "r²SCAN": -0.48, "PBEsol": -0.59, "RPBE": -0.52}, {"member": "Pd", "r²SCAN": 0.1, "PBEsol": -0.17, "RPBE": -0.03}, {"member": "Ag", "r²SCAN": 1.77, "PBEsol": 1.43, "RPBE": 1.59}, {"member": "In", "r²SCAN": 1.95, "PBEsol": 1.82, "RPBE": 1.99}, {"member": "Sn", "r²SCAN": 2.05, "PBEsol": 1.85, "RPBE": 1.98}, {"member": "Sb", "r²SCAN": 2.56, "PBEsol": 2.19, "RPBE": 2.39}, {"member": "La", "r²SCAN": 3.19, "PBEsol": 2.72, "RPBE": 2.91}, {"member": "Hf", "r²SCAN": 0.12, "PBEsol": 0.06, "RPBE": 0.1}, {"member": "W", "r²SCAN": 0.39, "PBEsol": 0.33, "RPBE": 0.36}, {"member": "Re", "r²SCAN": 0.05, "PBEsol": 0.07, "RPBE": 0.09}, {"member": "Ir", "r²SCAN": -0.59, "PBEsol": -0.61, "RPBE": -0.58}, {"member": "Pt", "r²SCAN": -0.52, "PBEsol": -0.63, "RPBE": -0.54}, {"member": "Au", "r²SCAN": 1.03, "PBEsol": 0.74, "RPBE": 0.9}, {"member": "Bi", "r²SCAN": 3.72, "PBEsol": 3.25, "RPBE": 3.45}]}, {"quantity": "the guest's binding to the vacancy, positive where they attract, in eV", "methods_and_checks": ["Plane-wave PAW DFT, on paths that a learned potential proposed, in cells of 100 to 120 atoms that learned potentials quenched. The other methods are single points on them, and PBEsol's and RPBE's are scaled to their own volumes. This sort of host hasn't been checked. In metallic glasses, changes between guests in the main method's mean activation over the host's own atom missed those in measured activation energies of diffusion by 105% of their size. Sites differ, and one guest's barriers in one host scatter by a median 60% of their mean."], "members": [{"member": "Li", "r²SCAN": 0.41, "PBEsol": 0.36, "RPBE": 0.36}, {"member": "Be", "r²SCAN": 0.54, "PBEsol": 0.5, "RPBE": 0.45}, {"member": "B", "note": "The vacancy didn't stay open beside this guest."}, {"member": "Na", "note": "The guest's places with and without the vacancy are 2.6 Å apart, so the difference between two sites would count as binding."}, {"member": "Mg", "r²SCAN": 0.51, "PBEsol": 0.49, "RPBE": 0.48}, {"member": "Al", "r²SCAN": 0.48, "PBEsol": 0.47, "RPBE": 0.46}, {"member": "Si", "r²SCAN": 0.91, "PBEsol": 0.75, "RPBE": 0.76}, {"member": "P", "note": "The pair falls from its start with hardly any barrier, so that is no resting place."}, {"member": "K", "note": "The guest's places with and without the vacancy are 1.8 Å apart, so the difference between two sites would count as binding."}, {"member": "Ti", "r²SCAN": 0.09, "PBEsol": 0.05, "RPBE": 0.08}, {"member": "Cr"}, {"member": "Mn"}, {"member": "Fe"}, {"member": "Co"}, {"member": "Ni"}, {"member": "Cu", "r²SCAN": 0.41, "PBEsol": 0.38, "RPBE": 0.39}, {"member": "Zn", "r²SCAN": 0.51, "PBEsol": 0.48, "RPBE": 0.47}, {"member": "Ga", "note": "The guest's places with and without the vacancy are 2.6 Å apart, so the difference between two sites would count as binding."}, {"member": "Ge", "note": "The guest's places with and without the vacancy are 2.5 Å apart, so the difference between two sites would count as binding."}, {"member": "Y", "note": "The guest's places with and without the vacancy are 2.6 Å apart, so the difference between two sites would count as binding."}, {"member": "Zr", "note": "The pair falls from its start with hardly any barrier, so that is no resting place."}, {"member": "Nb", "r²SCAN": 0.03, "PBEsol": 0.03, "RPBE": 0.02}, {"member": "Mo", "r²SCAN": 0.06, "PBEsol": 0.08, "RPBE": 0.05}, {"member": "Ru", "r²SCAN": 0.32, "PBEsol": 0.29, "RPBE": 0.27}, {"member": "Rh", "r²SCAN": 0.41, "PBEsol": 0.37, "RPBE": 0.35}, {"member": "Pd", "r²SCAN": 0.49, "PBEsol": 0.41, "RPBE": 0.43}, {"member": "Ag", "r²SCAN": 0.62, "PBEsol": 0.56, "RPBE": 0.56}, {"member": "In", "note": "The guest's places with and without the vacancy are 2.6 Å apart, so the difference between two sites would count as binding."}, {"member": "Sn", "note": "The guest's places with and without the vacancy are 2.5 Å apart, so the difference between two sites would count as binding."}, {"member": "Sb", "note": "The guest's places with and without the vacancy are 2.6 Å apart, so the difference between two sites would count as binding."}, {"member": "La", "note": "The guest's places with and without the vacancy are 1.8 Å apart, so the difference between two sites might count as binding."}, {"member": "Hf", "r²SCAN": 0.22, "PBEsol": 0.17, "RPBE": 0.21}, {"member": "W", "r²SCAN": 0.02, "PBEsol": 0.03, "RPBE": 0.01}, {"member": "Re", "r²SCAN": 0.17, "PBEsol": 0.17, "RPBE": 0.14}, {"member": "Ir", "r²SCAN": 0.41, "PBEsol": 0.35, "RPBE": 0.34}, {"member": "Pt", "r²SCAN": 0.52, "PBEsol": 0.48, "RPBE": 0.47}, {"member": "Au", "r²SCAN": 0.7, "PBEsol": 0.63, "RPBE": 0.63}, {"member": "Bi", "note": "The guest's places with and without the vacancy are 2.5 Å apart, so the difference between two sites would count as binding."}]}, {"quantity": "the hop's barrier, in eV", "methods_and_checks": ["Plane-wave PAW DFT, on paths that a learned potential proposed, in cells of 100 to 120 atoms that learned potentials quenched. The other methods are single points on them, and PBEsol's and RPBE's are scaled to their own volumes. This sort of host hasn't been checked. In metallic glasses, changes between guests in the main method's mean activation over the host's own atom missed those in measured activation energies of diffusion by 105% of their size. Sites differ, and one guest's barriers in one host scatter by a median 60% of their mean."], "members": [{"member": "Li", "r²SCAN": 0.18, "PBEsol": 0.16, "RPBE": 0.21}, {"member": "Be", "r²SCAN": 0.42, "PBEsol": 0.49, "RPBE": 0.38}, {"member": "B", "note": "Beside this guest, a host atom (Si) moved into the vacancy, so the guest doesn't make this hop."}, {"member": "Na", "note": "From both sites the guest relaxed to within 1 Å of one place, so it makes no hop between them."}, {"member": "Mg", "r²SCAN": 0.09, "PBEsol": 0.04, "RPBE": 0.07}, {"member": "Al", "r²SCAN": 0.06, "PBEsol": 0.01, "RPBE": 0.01}, {"member": "Si", "r²SCAN": 0.22, "PBEsol": 0.09, "RPBE": 0.09}, {"member": "P", "note": "The guest hardly rests at its start, as its path rises by under 0.05 eV, on the band or in the single points."}, {"member": "K", "note": "From both sites the guest relaxed to within 1 Å of one place, so it makes no hop between them."}, {"member": "Ti", "r²SCAN": 0.32, "PBEsol": 0.24, "RPBE": 0.29}, {"member": "Cr"}, {"member": "Mn"}, {"member": "Fe"}, {"member": "Co"}, {"member": "Ni"}, {"member": "Cu", "r²SCAN": 0.42, "PBEsol": 0.41, "RPBE": 0.39}, {"member": "Zn", "r²SCAN": 0.06, "PBEsol": 0.04, "RPBE": 0.02}, {"member": "Ga", "note": "From both sites the guest relaxed to within 1 Å of one place, so it makes no hop between them."}, {"member": "Ge", "note": "From both sites the guest relaxed to within 1 Å of one place, so it makes no hop between them."}, {"member": "Y", "note": "From both sites the guest relaxed to within 1 Å of one place, so it makes no hop between them."}, {"member": "Zr", "note": "The guest hardly rests at its start, as its path rises by under 0.05 eV, on the band or in the single points."}, {"member": "Nb", "r²SCAN": 0.45, "PBEsol": 0.39, "RPBE": 0.43}, {"member": "Mo", "r²SCAN": 1.06, "PBEsol": 0.95, "RPBE": 0.95}, {"member": "Ru", "r²SCAN": 1.46, "PBEsol": 1.34, "RPBE": 1.28}, {"member": "Rh", "r²SCAN": 1.29, "PBEsol": 1.21, "RPBE": 1.14}, {"member": "Pd", "r²SCAN": 0.9, "PBEsol": 0.83, "RPBE": 0.82}, {"member": "Ag", "r²SCAN": 0.44, "PBEsol": 0.43, "RPBE": 0.4}, {"member": "In", "note": "From both sites the guest relaxed to within 1 Å of one place, so it makes no hop between them."}, {"member": "Sn", "note": "From both sites the guest relaxed to within 1 Å of one place, so it makes no hop between them."}, {"member": "Sb", "note": "From both sites the guest relaxed to within 1 Å of one place, so it makes no hop between them."}, {"member": "La", "note": "From both sites the guest relaxed to within 1 Å of one place, so it makes no hop between them."}, {"member": "Hf", "r²SCAN": 0.14, "PBEsol": 0.1, "RPBE": 0.1}, {"member": "Ta", "r²SCAN": 0.61, "PBEsol": 0.51, "RPBE": 0.55}, {"member": "W", "r²SCAN": 1.2, "PBEsol": 1.06, "RPBE": 1.07}, {"member": "Re", "r²SCAN": 1.65, "PBEsol": 1.45, "RPBE": 1.45}, {"member": "Ir", "r²SCAN": 1.56, "PBEsol": 1.4, "RPBE": 1.36}, {"member": "Pt", "r²SCAN": 1.13, "PBEsol": 1.05, "RPBE": 1.01}, {"member": "Au", "r²SCAN": 0.55, "PBEsol": 0.54, "RPBE": 0.49}, {"member": "Bi", "note": "From both sites the guest relaxed to within 1 Å of one place, so it makes no hop between them."}]}, {"quantity": "the energy of forming the vacancy beside the guest and making the hop, over that for the host's own atom, in eV", "methods_and_checks": ["Plane-wave PAW DFT, on paths that a learned potential proposed, in cells of 100 to 120 atoms that learned potentials quenched. The other methods are single points on them, and PBEsol's and RPBE's are scaled to their own volumes. This sort of host hasn't been checked. In metallic glasses, changes between guests in the main method's mean activation over the host's own atom missed those in measured activation energies of diffusion by 105% of their size. Sites differ, and one guest's barriers in one host scatter by a median 60% of their mean."], "members": [{"member": "Li", "r²SCAN": -0.84, "PBEsol": -0.7, "RPBE": -0.7}, {"member": "Be", "r²SCAN": -0.72, "PBEsol": -0.52, "RPBE": -0.62}, {"member": "B", "note": "Beside this guest, a host atom (Si) moved into the vacancy, so the guest doesn't make this hop."}, {"member": "Na", "note": "From both sites the guest relaxed to within 1 Å of one place, so it makes no hop between them."}, {"member": "Mg", "r²SCAN": -1.03, "PBEsol": -0.96, "RPBE": -0.96}, {"member": "Al", "r²SCAN": -1.03, "PBEsol": -0.96, "RPBE": -1.01}, {"member": "Si", "r²SCAN": -1.3, "PBEsol": -1.17, "RPBE": -1.22}, {"member": "P", "note": "The guest hardly rests at its start, as its path rises by under 0.05 eV, on the band or in the single points."}, {"member": "K", "note": "From both sites the guest relaxed to within 1 Å of one place, so it makes no hop between them."}, {"member": "Ti", "r²SCAN": -0.38, "PBEsol": -0.31, "RPBE": -0.34}, {"member": "Cr"}, {"member": "Mn"}, {"member": "Fe"}, {"member": "Co"}, {"member": "Ni"}, {"member": "Cu", "r²SCAN": -0.6, "PBEsol": -0.48, "RPBE": -0.55}, {"member": "Zn", "r²SCAN": -1.07, "PBEsol": -0.95, "RPBE": -1.0}, {"member": "Ga", "note": "From both sites the guest relaxed to within 1 Å of one place, so it makes no hop between them."}, {"member": "Ge", "note": "From both sites the guest relaxed to within 1 Å of one place, so it makes no hop between them."}, {"member": "Y", "note": "From both sites the guest relaxed to within 1 Å of one place, so it makes no hop between them."}, {"member": "Zr", "note": "The guest hardly rests at its start, as its path rises by under 0.05 eV, on the band or in the single points."}, {"member": "Nb", "r²SCAN": -0.19, "PBEsol": -0.14, "RPBE": -0.14}, {"member": "Mo", "r²SCAN": 0.38, "PBEsol": 0.37, "RPBE": 0.35}, {"member": "Ru", "r²SCAN": 0.54, "PBEsol": 0.54, "RPBE": 0.46}, {"member": "Rh", "r²SCAN": 0.27, "PBEsol": 0.33, "RPBE": 0.24}, {"member": "Pd", "r²SCAN": -0.2, "PBEsol": -0.08, "RPBE": -0.16}, {"member": "Ag", "r²SCAN": -0.79, "PBEsol": -0.63, "RPBE": -0.71}, {"member": "In", "note": "From both sites the guest relaxed to within 1 Å of one place, so it makes no hop between them."}, {"member": "Sn", "note": "From both sites the guest relaxed to within 1 Å of one place, so it makes no hop between them."}, {"member": "Sb", "note": "From both sites the guest relaxed to within 1 Å of one place, so it makes no hop between them."}, {"member": "La", "note": "From both sites the guest relaxed to within 1 Å of one place, so it makes no hop between them."}, {"member": "Hf", "r²SCAN": -0.7, "PBEsol": -0.58, "RPBE": -0.66}, {"member": "W", "r²SCAN": 0.57, "PBEsol": 0.52, "RPBE": 0.51}, {"member": "Re", "r²SCAN": 0.87, "PBEsol": 0.78, "RPBE": 0.76}, {"member": "Ir", "r²SCAN": 0.54, "PBEsol": 0.55, "RPBE": 0.47}, {"member": "Pt", "r²SCAN": -0.01, "PBEsol": 0.07, "RPBE": -0.01}, {"member": "Au", "r²SCAN": -0.76, "PBEsol": -0.6, "RPBE": -0.69}, {"member": "Bi", "note": "From both sites the guest relaxed to within 1 Å of one place, so it makes no hop between them."}]}]}